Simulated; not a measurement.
{"series": "Al(CH3)3* → Al(CH3)2* + CH3* on Ru(10-15)", "what_changes": "the layer that covers the face", "about": "These values are gathered from the members' own records, and the series may have further members that aren't given here. A pair of members is compared in the methods that have both. The methods disagree on it if two put it in opposite orders, each by more than any stated margin, and it's otherwise too close to tell if one is within that margin. Signs are counted likewise. A percentage is null where the mean size is within the margin. Agreement between methods doesn't show that they're right.", "quantities": [{"quantity": "the top above the free molecule, in eV", "methods_and_checks": ["Plane-wave PAW DFT. rev-vdW-DF2 made the structures and vibrations, from starts that learned potentials proposed, and r²SCAN+rVV10, optB88-vdW and RPBE are single points on those structures. optB88-vdW is close kin to rev-vdW-DF2, so their agreement shows little. RPBE has no dispersion, so it binds large fragments too weakly, to the slab and to each other. A star marks what is adsorbed. Energies are electronic, with no zero-point energy unless they say so. PET-MAD ran with D3 dispersion. A covered cell keeps its whole layer, and no barrier to getting through that is counted. Against 15 barriers of small molecules on Ru, Rh, Ir and NiAl, derived from measurements (three are those of functionals that match molecular beams, one of them RPBE), the mean absolute error was 0.41 eV (46% of the mean size) in rev-vdW-DF2, 0.50 (55%) in r²SCAN+rVV10, 0.35 (39%) in optB88-vdW and 0.16 (18%) in RPBE. On average rev-vdW-DF2 put the 7 from the gas 0.56 eV (77%) too low, the 5 splittings on the surface 0.29 eV (31%) too low and the 3 recombinations 0.28 eV (22%) too high. In rev-vdW-DF2, 29 differences between them of over 0.2 eV (0.87 on average) were 58% off, and 86% had the right sign. So rev-vdW-DF2 missed our pass mark (0.2 eV and 25%, with differences under 50% off and 85% right in sign). RPBE met it. Trends between faces are barely tested. No measured case had a halogen, a precursor or a large ligand, or was on Mo or a silicide. That check is of clean faces. Among spectators only two values were checked, water's binding among O on Ru and CO's barrier to burning among O on Rh (with 0.44 of a layer, against the measured 0.5), and the mean absolute error was 0.18 eV (20% of the mean size) in rev-vdW-DF2, 0.33 (37%) in r²SCAN+rVV10, 0.18 (21%) in optB88-vdW and 0.27 (30%) in RPBE. These are too few for a pass."], "members": [{"member": "acac*, 3 in the cell, or 1.8 a nm² (acac is acetylacetonate, C5H7O2)", "note": "Its own record lists doubts.", "rev-vdW-DF2": -2.66, "r²SCAN+rVV10": -3.03, "optB88-vdW": -2.57, "RPBE": -1.18}, {"member": "Me-amd*, 4 in the cell, or 2.4 a nm² (Me-amd is N,N'-dimethylacetamidinate, C4H9N2)", "note": "The Al–C distance is already 2.75 Å in the minimum before this saddle, which is past what counts as a bond. Its own record lists doubts.", "rev-vdW-DF2": -1.91, "r²SCAN+rVV10": -2.29, "optB88-vdW": -1.85, "RPBE": 0.45}, {"member": "Al*, 8 in the cell, or 5.9 a nm²", "note": "On the lowest proposed path DFT found no saddle, and its start relaxed straight to the products. Its own record lists doubts.", "rev-vdW-DF2": -1.79, "r²SCAN+rVV10": -2.16, "optB88-vdW": -1.69, "RPBE": -0.59}, {"member": "CH3*, 10 in the cell, or 7.4 a nm²", "note": "The Al–C distance is already 2.64 Å in the minimum before this saddle, as such a bond is stretched in the reactant too. Its own record lists doubts. ", "rev-vdW-DF2": -0.96, "r²SCAN+rVV10": -1.31, "optB88-vdW": -0.85, "RPBE": 1.37}], "agreement": {"margin": 0.05, "all methods but RPBE": {"on_each_member's_sign": {"agree": 4, "disagree": 0}, "on_each_pair's_order": {"agree": 6, "disagree": 0}}, "all methods": {"on_each_member's_sign": {"agree": 2, "disagree": 2}, "on_each_pair's_order": {"agree": 5, "disagree": 1}}, "r²SCAN+rVV10 against rev-vdW-DF2": {"on_each_member's_sign": {"agree": 4, "disagree": 0}, "on_each_pair's_order": {"agree": 6, "disagree": 0}, "mean_difference": -0.367, "mean_absolute_difference_as_percent_of_the_mean_size": 20.1, "mean_absolute_difference_in_changes_between_members_as_percent_of_their_mean_size": 1.7}, "optB88-vdW against rev-vdW-DF2": {"on_each_member's_sign": {"agree": 4, "disagree": 0}, "on_each_pair's_order": {"agree": 6, "disagree": 0}, "mean_difference": 0.09, "mean_absolute_difference_as_percent_of_the_mean_size": 4.9, "mean_absolute_difference_in_changes_between_members_as_percent_of_their_mean_size": 3.1}, "RPBE against rev-vdW-DF2": {"on_each_member's_sign": {"agree": 2, "disagree": 2}, "on_each_pair's_order": {"agree": 5, "disagree": 1}, "mean_difference": 1.84, "mean_absolute_difference_as_percent_of_the_mean_size": 100.7, "mean_absolute_difference_in_changes_between_members_as_percent_of_their_mean_size": 83.0}}}]}